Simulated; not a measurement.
{"series": "H at one Si vacancy (at Si177, a vacancy of Si) in a stack of SiO₂ on the polar faces of 4H-SiC, by the number of passivating atoms", "what_changes": "the number of passivating atoms", "about": "These values are gathered from the members' own records, and the series may have further members that aren't given here. A pair of members is compared in the methods that have both. The methods disagree on it if two put it in opposite orders, each by more than any stated margin, and it's otherwise too close to tell if one is within that margin. Signs are counted likewise. A percentage is null where the mean size is within the margin. Agreement between methods doesn't show that they're right.", "quantities": [{"quantity": "the binding energy against the free atoms or radicals, in eV, with the Fermi level at mid-gap in 4H-SiC", "methods_and_checks": ["Plane-wave PAW DFT, with waves that fade out about a cutoff of 510 eV and end at 561, the one k-point (¼, ¼, ¼) and 0.01 eV of Gaussian smearing. The meta-GGA r²SCAN and the screened hybrid HSE06 each relaxed all the atoms, at a fixed lattice. The learned potential PET-MAD proposed the forms. Each defect is in its lowest held charge, and a group such as OH is whole unless a note says otherwise. A layer's band edges are calculated apart, in the same functional on a k-mesh, and lined up by the potential at its inner atoms. They are the bulk material's, and lack a thin layer's confinement, though a monolayer's are those of the lone sheet. A crystal's have r²SCAN's shift from spin–orbit coupling, which nothing else has, and a glass's lie in the tails of its bands. Against 10 measured activation energies of H₂'s reaction with dangling bonds and of the H's loss, with zero-point terms, HSE06 was 0.35 eV off on average (16% of their size). That missed our marks, but beat predicting no change between like cases. The others' mean misses were: HISS 0.36 eV (17%), r²SCAN 0.39 eV (18%). At the Si and Ge of a channel, its barriers counted from H₂ in the gas were on average 0.33 eV too low (21%), and its energies to free an H atom 0.48 eV too high (18%). Some of the measured barriers count from H₂ dissolved in the oxide, which could move that first error by 0.1 eV (6%) either way. Those are all in Si, SiGe, SiC or SiO₂, and no other material's, passivant's or step's energy was checked. r²SCAN's anharmonic X–H stretches were on average 2.6% from 12 measured ones, some of them on free surfaces. That failed our check, as it did no better between like cases than predicting no change. Against 10 measured levels of dangling bonds at Si and SiC under SiO₂, HSE06 was 0.58 eV off on average (28% of the gap). That failed our check, as it did no better between like cases than predicting no change. On Si its +1/0 levels were on average 0.31 eV too low (28%), and its 0/−1 levels 0.13 eV too high (12%). On SiC those of a C adatom over a second-layer C, which may not be the measured centre, were 2.01 eV too high (62%). On the hollow site, which was tried afterwards, its +1/0 level was 0.43 eV too low (13%), and its 0/−1 level 0.92 eV too high (28%). Against 46 measured levels of main-group defects in bulk crystals, placed in the middle of such stacks' channels, HSE06 gave a value for 43, and was 0.13 eV off on average (7% of the gap). That missed our marks, but beat predicting no change between like cases. Against 24 measured levels of transition metals placed likewise, HSE06 was 0.18 eV off on average (13% of the gap). That passed our check. Against 9 measured levels in insulators, which are less surely assigned, HSE06 gave a value for 7, and was 0.54 eV off on average (8% of the insulator's calculated gap), mostly too low. That missed our marks, but beat predicting no change between like cases. Against 36 measured valence offsets at insulators, HSE06 was 0.73 eV off on average (36% of their size), mostly too low. That missed our marks, but beat predicting no change between like cases. HSE06's isotropic hyperfine couplings were a median of 22% from 9 measured ones. That missed our marks, but beat predicting no change between like cases. For SiO₂ on the polar faces of 4H-SiC, the HSE06 barrier for holes from 4H-SiC into amorphous SiO₂, at its (0001) face, is 0.64 eV (23%) under the median of 4 laboratories' measurements, which span 1.1 eV. For SiO₂ on the polar faces of 4H-SiC, the HSE06 barrier for electrons from the valence edge of 4H-SiC into amorphous SiO₂, at its (0001) face, is 0.72 eV (12%) under one laboratory's measurement."], "members": [{"member": "H", "note": "At mid-gap HSE06 has the charge +1 when bare, and 0 with the passivant. In HSE06's charge +3 the passivant has left the defect's own atoms, and bonds to O190. In HSE06's charge +2 the passivant has left the defect's own atoms, and bonds to O190. Bare: In HSE06's charge +2, +1 and 0 a neighbouring C has moved into the vacant site and left its own, which makes another defect. So a level between such a charge and another joins two different defects. Bare: In HSE06 these atoms have left their sites in the clean stack, by up to 3.3 Å: in charge +2, O277; in charge +1 and 0, O222; in charge −1, Si173. The energies and levels of such a charge include that rearrangement. Bare: In HSE06's charge −1 the defect's rebonding has left C155 short of a bond, about 5 Å away and 1.4 Å into the 4H-SiC from interface 1, the Si face, (0001), of 4H-SiC under SiO₂. In charge −1 an unpaired electron is centred there. In HSE06's charge −1 the defect's rebonding has left C158 short of a bond, about 4 Å away and 1.5 Å into the 4H-SiC from interface 1, the Si face, (0001), of 4H-SiC under SiO₂. In charge −1 an unpaired electron is centred there. A carrier on such an atom counts as staying at the defect, but the place given and the model of the images don't follow it there. With the passivant: In HSE06's charge +3 and +2 a neighbouring C has moved into the vacant site and left its own, which makes another defect. So a level between such a charge and another joins two different defects. With the passivant: In HSE06 these atoms have left their sites in the clean stack, by up to 2.9 Å: in charge +3 and +2, O277; in charge +1 and 0, O222. The energies and levels of such a charge include that rearrangement.", "HSE06": 2.74, "HISS": 2.92, "r²SCAN": 3.19}, {"member": "2 H", "note": "At mid-gap HSE06 has the charge +1 when bare, and −1 with the passivant. In HSE06's charge +4 the passivant has left the defect's own atoms, and bonds to O190 and O235. In HSE06's charge +3 the passivant has left the defect's own atoms, and bonds to O190 and O277. In HSE06's charge +2 the passivant has left the defect's own atoms, and bonds to O190 and O277. Bare: In HSE06's charge +2, +1 and 0 a neighbouring C has moved into the vacant site and left its own, which makes another defect. So a level between such a charge and another joins two different defects. Bare: In HSE06 these atoms have left their sites in the clean stack, by up to 3.3 Å: in charge +2, O277; in charge +1 and 0, O222; in charge −1, Si173. The energies and levels of such a charge include that rearrangement. Bare: In HSE06's charge −1 the defect's rebonding has left C155 short of a bond, about 5 Å away and 1.4 Å into the 4H-SiC from interface 1, the Si face, (0001), of 4H-SiC under SiO₂. In charge −1 an unpaired electron is centred there. In HSE06's charge −1 the defect's rebonding has left C158 short of a bond, about 4 Å away and 1.5 Å into the 4H-SiC from interface 1, the Si face, (0001), of 4H-SiC under SiO₂. In charge −1 an unpaired electron is centred there. A carrier on such an atom counts as staying at the defect, but the place given and the model of the images don't follow it there. With the passivant: In HSE06's charge +4, +3 and +2 a neighbouring C has moved into the vacant site and left its own, which makes another defect. So a level between such a charge and another joins two different defects. With the passivant: In HSE06 these atoms have left their sites in the clean stack, by up to 3.3 Å: in charge +4, O277; in charge +3 and +2, O222. The energies and levels of such a charge include that rearrangement.", "HSE06": 6.8, "HISS": 6.99, "r²SCAN": 7.4}, {"member": "3 H", "note": "At mid-gap HSE06 has the charge +1 when bare, and 0 with the passivant. In HSE06's charge +5 the passivant has left the defect's own atoms, and bonds to C181, O190 and O235. In HSE06's charge +4 the passivant has left the defect's own atoms, and bonds to C181, O190 and O235. In HSE06's charge +3 the passivant has left the defect's own atoms, and bonds to C181, O190 and O235. Bare: In HSE06's charge +2, +1 and 0 a neighbouring C has moved into the vacant site and left its own, which makes another defect. So a level between such a charge and another joins two different defects. Bare: In HSE06 these atoms have left their sites in the clean stack, by up to 3.3 Å: in charge +2, O277; in charge +1 and 0, O222; in charge −1, Si173. The energies and levels of such a charge include that rearrangement. Bare: In HSE06's charge −1 the defect's rebonding has left C155 short of a bond, about 5 Å away and 1.4 Å into the 4H-SiC from interface 1, the Si face, (0001), of 4H-SiC under SiO₂. In charge −1 an unpaired electron is centred there. In HSE06's charge −1 the defect's rebonding has left C158 short of a bond, about 4 Å away and 1.5 Å into the 4H-SiC from interface 1, the Si face, (0001), of 4H-SiC under SiO₂. In charge −1 an unpaired electron is centred there. A carrier on such an atom counts as staying at the defect, but the place given and the model of the images don't follow it there. With the passivant: In HSE06's charge +5, +4 and +3 a neighbouring C has moved into the vacant site and left its own, which makes another defect. So a level between such a charge and another joins two different defects. With the passivant: In HSE06 these atoms have left their sites in the clean stack, by up to 3.3 Å: in charge +5, +4 and +3, O222 and O229. The energies and levels of such a charge include that rearrangement. With the passivant: In HSE06's charge +5, +4 and +3 the defect's rebonding has left Si175 short of a bond, about 4 Å away and 1.2 Å into the 4H-SiC from interface 1, the Si face, (0001), of 4H-SiC under SiO₂. A carrier on such an atom counts as staying at the defect, but the place given and the model of the images don't follow it there. ", "HSE06": 10.76, "HISS": 11.15, "r²SCAN": 11.21}, {"member": "4 H", "note": "At mid-gap HSE06 has the charge +1 when bare, and 0 with the passivant. Bare: In HSE06's charge +2, +1 and 0 a neighbouring C has moved into the vacant site and left its own, which makes another defect. So a level between such a charge and another joins two different defects. Bare: In HSE06 these atoms have left their sites in the clean stack, by up to 3.3 Å: in charge +2, O277; in charge +1 and 0, O222; in charge −1, Si173. The energies and levels of such a charge include that rearrangement. Bare: In HSE06's charge −1 the defect's rebonding has left C155 short of a bond, about 5 Å away and 1.4 Å into the 4H-SiC from interface 1, the Si face, (0001), of 4H-SiC under SiO₂. In charge −1 an unpaired electron is centred there. In HSE06's charge −1 the defect's rebonding has left C158 short of a bond, about 4 Å away and 1.5 Å into the 4H-SiC from interface 1, the Si face, (0001), of 4H-SiC under SiO₂. In charge −1 an unpaired electron is centred there. A carrier on such an atom counts as staying at the defect, but the place given and the model of the images don't follow it there. With the passivant: In HSE06's charge +4 and +3 a neighbouring C has moved into the vacant site and left its own, which makes another defect. So a level between such a charge and another joins two different defects. With the passivant: In HSE06 these atoms have left their sites in the clean stack, by up to 2.9 Å: in charge +4 and +3, O277. The energies and levels of such a charge include that rearrangement.", "HSE06": 14.85, "HISS": 15.29, "r²SCAN": 15.2}], "agreement": {"margin": 0.05, "all methods": {"on_each_member's_sign": {"agree": 4, "disagree": 0}, "on_each_pair's_order": {"agree": 6, "disagree": 0}}, "HISS against HSE06": {"on_each_member's_sign": {"agree": 4, "disagree": 0}, "on_each_pair's_order": {"agree": 6, "disagree": 0}, "mean_difference": 0.3, "mean_absolute_difference_as_percent_of_the_mean_size": 3.4, "mean_absolute_difference_in_changes_between_members_as_percent_of_their_mean_size": 2.4}, "r²SCAN against HSE06": {"on_each_member's_sign": {"agree": 4, "disagree": 0}, "on_each_pair's_order": {"agree": 6, "disagree": 0}, "mean_difference": 0.463, "mean_absolute_difference_as_percent_of_the_mean_size": 5.3, "mean_absolute_difference_in_changes_between_members_as_percent_of_their_mean_size": 1.9}}}, {"quantity": "the energy that passivation takes up, in eV, with atoms exchanged with their elements and the Fermi level at mid-gap in 4H-SiC", "methods_and_checks": ["Plane-wave PAW DFT, with waves that fade out about a cutoff of 510 eV and end at 561, the one k-point (¼, ¼, ¼) and 0.01 eV of Gaussian smearing. The meta-GGA r²SCAN and the screened hybrid HSE06 each relaxed all the atoms, at a fixed lattice. The learned potential PET-MAD proposed the forms. Each defect is in its lowest held charge, and a group such as OH is whole unless a note says otherwise. A layer's band edges are calculated apart, in the same functional on a k-mesh, and lined up by the potential at its inner atoms. They are the bulk material's, and lack a thin layer's confinement, though a monolayer's are those of the lone sheet. A crystal's have r²SCAN's shift from spin–orbit coupling, which nothing else has, and a glass's lie in the tails of its bands. Against 10 measured activation energies of H₂'s reaction with dangling bonds and of the H's loss, with zero-point terms, HSE06 was 0.35 eV off on average (16% of their size). That missed our marks, but beat predicting no change between like cases. The others' mean misses were: HISS 0.36 eV (17%), r²SCAN 0.39 eV (18%). At the Si and Ge of a channel, its barriers counted from H₂ in the gas were on average 0.33 eV too low (21%), and its energies to free an H atom 0.48 eV too high (18%). Some of the measured barriers count from H₂ dissolved in the oxide, which could move that first error by 0.1 eV (6%) either way. Those are all in Si, SiGe, SiC or SiO₂, and no other material's, passivant's or step's energy was checked. r²SCAN's anharmonic X–H stretches were on average 2.6% from 12 measured ones, some of them on free surfaces. That failed our check, as it did no better between like cases than predicting no change. Against 10 measured levels of dangling bonds at Si and SiC under SiO₂, HSE06 was 0.58 eV off on average (28% of the gap). That failed our check, as it did no better between like cases than predicting no change. On Si its +1/0 levels were on average 0.31 eV too low (28%), and its 0/−1 levels 0.13 eV too high (12%). On SiC those of a C adatom over a second-layer C, which may not be the measured centre, were 2.01 eV too high (62%). On the hollow site, which was tried afterwards, its +1/0 level was 0.43 eV too low (13%), and its 0/−1 level 0.92 eV too high (28%). Against 46 measured levels of main-group defects in bulk crystals, placed in the middle of such stacks' channels, HSE06 gave a value for 43, and was 0.13 eV off on average (7% of the gap). That missed our marks, but beat predicting no change between like cases. Against 24 measured levels of transition metals placed likewise, HSE06 was 0.18 eV off on average (13% of the gap). That passed our check. Against 9 measured levels in insulators, which are less surely assigned, HSE06 gave a value for 7, and was 0.54 eV off on average (8% of the insulator's calculated gap), mostly too low. That missed our marks, but beat predicting no change between like cases. Against 36 measured valence offsets at insulators, HSE06 was 0.73 eV off on average (36% of their size), mostly too low. That missed our marks, but beat predicting no change between like cases. HSE06's isotropic hyperfine couplings were a median of 22% from 9 measured ones. That missed our marks, but beat predicting no change between like cases. For SiO₂ on the polar faces of 4H-SiC, the HSE06 barrier for holes from 4H-SiC into amorphous SiO₂, at its (0001) face, is 0.64 eV (23%) under the median of 4 laboratories' measurements, which span 1.1 eV. For SiO₂ on the polar faces of 4H-SiC, the HSE06 barrier for electrons from the valence edge of 4H-SiC into amorphous SiO₂, at its (0001) face, is 0.72 eV (12%) under one laboratory's measurement."], "members": [{"member": "H", "note": "At mid-gap HSE06 has the charge +1 when bare, and 0 with the passivant. In HSE06's charge +3 the passivant has left the defect's own atoms, and bonds to O190. In HSE06's charge +2 the passivant has left the defect's own atoms, and bonds to O190. Bare: In HSE06's charge +2, +1 and 0 a neighbouring C has moved into the vacant site and left its own, which makes another defect. So a level between such a charge and another joins two different defects. Bare: In HSE06 these atoms have left their sites in the clean stack, by up to 3.3 Å: in charge +2, O277; in charge +1 and 0, O222; in charge −1, Si173. The energies and levels of such a charge include that rearrangement. Bare: In HSE06's charge −1 the defect's rebonding has left C155 short of a bond, about 5 Å away and 1.4 Å into the 4H-SiC from interface 1, the Si face, (0001), of 4H-SiC under SiO₂. In charge −1 an unpaired electron is centred there. In HSE06's charge −1 the defect's rebonding has left C158 short of a bond, about 4 Å away and 1.5 Å into the 4H-SiC from interface 1, the Si face, (0001), of 4H-SiC under SiO₂. In charge −1 an unpaired electron is centred there. A carrier on such an atom counts as staying at the defect, but the place given and the model of the images don't follow it there. With the passivant: In HSE06's charge +3 and +2 a neighbouring C has moved into the vacant site and left its own, which makes another defect. So a level between such a charge and another joins two different defects. With the passivant: In HSE06 these atoms have left their sites in the clean stack, by up to 2.9 Å: in charge +3 and +2, O277; in charge +1 and 0, O222. The energies and levels of such a charge include that rearrangement.", "HSE06": -0.48, "HISS": -0.66}, {"member": "2 H", "note": "At mid-gap HSE06 has the charge +1 when bare, and −1 with the passivant. In HSE06's charge +4 the passivant has left the defect's own atoms, and bonds to O190 and O235. In HSE06's charge +3 the passivant has left the defect's own atoms, and bonds to O190 and O277. In HSE06's charge +2 the passivant has left the defect's own atoms, and bonds to O190 and O277. Bare: In HSE06's charge +2, +1 and 0 a neighbouring C has moved into the vacant site and left its own, which makes another defect. So a level between such a charge and another joins two different defects. Bare: In HSE06 these atoms have left their sites in the clean stack, by up to 3.3 Å: in charge +2, O277; in charge +1 and 0, O222; in charge −1, Si173. The energies and levels of such a charge include that rearrangement. Bare: In HSE06's charge −1 the defect's rebonding has left C155 short of a bond, about 5 Å away and 1.4 Å into the 4H-SiC from interface 1, the Si face, (0001), of 4H-SiC under SiO₂. In charge −1 an unpaired electron is centred there. In HSE06's charge −1 the defect's rebonding has left C158 short of a bond, about 4 Å away and 1.5 Å into the 4H-SiC from interface 1, the Si face, (0001), of 4H-SiC under SiO₂. In charge −1 an unpaired electron is centred there. A carrier on such an atom counts as staying at the defect, but the place given and the model of the images don't follow it there. With the passivant: In HSE06's charge +4, +3 and +2 a neighbouring C has moved into the vacant site and left its own, which makes another defect. So a level between such a charge and another joins two different defects. With the passivant: In HSE06 these atoms have left their sites in the clean stack, by up to 3.3 Å: in charge +4, O277; in charge +3 and +2, O222. The energies and levels of such a charge include that rearrangement.", "HSE06": -2.27, "HISS": -2.46, "r²SCAN": -2.73}, {"member": "3 H", "note": "At mid-gap HSE06 has the charge +1 when bare, and 0 with the passivant. In HSE06's charge +5 the passivant has left the defect's own atoms, and bonds to C181, O190 and O235. In HSE06's charge +4 the passivant has left the defect's own atoms, and bonds to C181, O190 and O235. In HSE06's charge +3 the passivant has left the defect's own atoms, and bonds to C181, O190 and O235. Bare: In HSE06's charge +2, +1 and 0 a neighbouring C has moved into the vacant site and left its own, which makes another defect. So a level between such a charge and another joins two different defects. Bare: In HSE06 these atoms have left their sites in the clean stack, by up to 3.3 Å: in charge +2, O277; in charge +1 and 0, O222; in charge −1, Si173. The energies and levels of such a charge include that rearrangement. Bare: In HSE06's charge −1 the defect's rebonding has left C155 short of a bond, about 5 Å away and 1.4 Å into the 4H-SiC from interface 1, the Si face, (0001), of 4H-SiC under SiO₂. In charge −1 an unpaired electron is centred there. In HSE06's charge −1 the defect's rebonding has left C158 short of a bond, about 4 Å away and 1.5 Å into the 4H-SiC from interface 1, the Si face, (0001), of 4H-SiC under SiO₂. In charge −1 an unpaired electron is centred there. A carrier on such an atom counts as staying at the defect, but the place given and the model of the images don't follow it there. With the passivant: In HSE06's charge +5, +4 and +3 a neighbouring C has moved into the vacant site and left its own, which makes another defect. So a level between such a charge and another joins two different defects. With the passivant: In HSE06 these atoms have left their sites in the clean stack, by up to 3.3 Å: in charge +5, +4 and +3, O222 and O229. The energies and levels of such a charge include that rearrangement. With the passivant: In HSE06's charge +5, +4 and +3 the defect's rebonding has left Si175 short of a bond, about 4 Å away and 1.2 Å into the 4H-SiC from interface 1, the Si face, (0001), of 4H-SiC under SiO₂. A carrier on such an atom counts as staying at the defect, but the place given and the model of the images don't follow it there. ", "HSE06": -3.96, "HISS": -4.36, "r²SCAN": -4.2}, {"member": "4 H", "note": "At mid-gap HSE06 has the charge +1 when bare, and 0 with the passivant. Bare: In HSE06's charge +2, +1 and 0 a neighbouring C has moved into the vacant site and left its own, which makes another defect. So a level between such a charge and another joins two different defects. Bare: In HSE06 these atoms have left their sites in the clean stack, by up to 3.3 Å: in charge +2, O277; in charge +1 and 0, O222; in charge −1, Si173. The energies and levels of such a charge include that rearrangement. Bare: In HSE06's charge −1 the defect's rebonding has left C155 short of a bond, about 5 Å away and 1.4 Å into the 4H-SiC from interface 1, the Si face, (0001), of 4H-SiC under SiO₂. In charge −1 an unpaired electron is centred there. In HSE06's charge −1 the defect's rebonding has left C158 short of a bond, about 4 Å away and 1.5 Å into the 4H-SiC from interface 1, the Si face, (0001), of 4H-SiC under SiO₂. In charge −1 an unpaired electron is centred there. A carrier on such an atom counts as staying at the defect, but the place given and the model of the images don't follow it there. With the passivant: In HSE06's charge +4 and +3 a neighbouring C has moved into the vacant site and left its own, which makes another defect. So a level between such a charge and another joins two different defects. With the passivant: In HSE06 these atoms have left their sites in the clean stack, by up to 2.9 Å: in charge +4 and +3, O277. The energies and levels of such a charge include that rearrangement.", "HSE06": -5.79, "HISS": -6.24, "r²SCAN": -5.86}]}, {"quantity": "the level +3/+2 with the passivant, in eV over the valence edge of 4H-SiC", "methods_and_checks": ["Plane-wave PAW DFT, with waves that fade out about a cutoff of 510 eV and end at 561, the one k-point (¼, ¼, ¼) and 0.01 eV of Gaussian smearing. The meta-GGA r²SCAN and the screened hybrid HSE06 each relaxed all the atoms, at a fixed lattice. The learned potential PET-MAD proposed the forms. Each defect is in its lowest held charge, and a group such as OH is whole unless a note says otherwise. A layer's band edges are calculated apart, in the same functional on a k-mesh, and lined up by the potential at its inner atoms. They are the bulk material's, and lack a thin layer's confinement, though a monolayer's are those of the lone sheet. A crystal's have r²SCAN's shift from spin–orbit coupling, which nothing else has, and a glass's lie in the tails of its bands. Against 10 measured activation energies of H₂'s reaction with dangling bonds and of the H's loss, with zero-point terms, HSE06 was 0.35 eV off on average (16% of their size). That missed our marks, but beat predicting no change between like cases. The others' mean misses were: HISS 0.36 eV (17%), r²SCAN 0.39 eV (18%). At the Si and Ge of a channel, its barriers counted from H₂ in the gas were on average 0.33 eV too low (21%), and its energies to free an H atom 0.48 eV too high (18%). Some of the measured barriers count from H₂ dissolved in the oxide, which could move that first error by 0.1 eV (6%) either way. Those are all in Si, SiGe, SiC or SiO₂, and no other material's, passivant's or step's energy was checked. r²SCAN's anharmonic X–H stretches were on average 2.6% from 12 measured ones, some of them on free surfaces. That failed our check, as it did no better between like cases than predicting no change. Against 10 measured levels of dangling bonds at Si and SiC under SiO₂, HSE06 was 0.58 eV off on average (28% of the gap). That failed our check, as it did no better between like cases than predicting no change. On Si its +1/0 levels were on average 0.31 eV too low (28%), and its 0/−1 levels 0.13 eV too high (12%). On SiC those of a C adatom over a second-layer C, which may not be the measured centre, were 2.01 eV too high (62%). On the hollow site, which was tried afterwards, its +1/0 level was 0.43 eV too low (13%), and its 0/−1 level 0.92 eV too high (28%). Against 46 measured levels of main-group defects in bulk crystals, placed in the middle of such stacks' channels, HSE06 gave a value for 43, and was 0.13 eV off on average (7% of the gap). That missed our marks, but beat predicting no change between like cases. Against 24 measured levels of transition metals placed likewise, HSE06 was 0.18 eV off on average (13% of the gap). That passed our check. Against 9 measured levels in insulators, which are less surely assigned, HSE06 gave a value for 7, and was 0.54 eV off on average (8% of the insulator's calculated gap), mostly too low. That missed our marks, but beat predicting no change between like cases. Against 36 measured valence offsets at insulators, HSE06 was 0.73 eV off on average (36% of their size), mostly too low. That missed our marks, but beat predicting no change between like cases. HSE06's isotropic hyperfine couplings were a median of 22% from 9 measured ones. That missed our marks, but beat predicting no change between like cases. For SiO₂ on the polar faces of 4H-SiC, the HSE06 barrier for holes from 4H-SiC into amorphous SiO₂, at its (0001) face, is 0.64 eV (23%) under the median of 4 laboratories' measurements, which span 1.1 eV. For SiO₂ on the polar faces of 4H-SiC, the HSE06 barrier for electrons from the valence edge of 4H-SiC into amorphous SiO₂, at its (0001) face, is 0.72 eV (12%) under one laboratory's measurement."], "members": [{"member": "H", "note": "In HSE06 these two charges are never the lowest together. In HSE06's charge +3 the passivant has left the defect's own atoms, and bonds to O190. In HSE06's charge +2 the passivant has left the defect's own atoms, and bonds to O190. Bare: In HSE06's charge +2, +1 and 0 a neighbouring C has moved into the vacant site and left its own, which makes another defect. So a level between such a charge and another joins two different defects. Bare: In HSE06 these atoms have left their sites in the clean stack, by up to 3.3 Å: in charge +2, O277; in charge +1 and 0, O222; in charge −1, Si173. The energies and levels of such a charge include that rearrangement. Bare: In HSE06's charge −1 the defect's rebonding has left C155 short of a bond, about 5 Å away and 1.4 Å into the 4H-SiC from interface 1, the Si face, (0001), of 4H-SiC under SiO₂. In charge −1 an unpaired electron is centred there. In HSE06's charge −1 the defect's rebonding has left C158 short of a bond, about 4 Å away and 1.5 Å into the 4H-SiC from interface 1, the Si face, (0001), of 4H-SiC under SiO₂. In charge −1 an unpaired electron is centred there. A carrier on such an atom counts as staying at the defect, but the place given and the model of the images don't follow it there. With the passivant: In HSE06's charge +3 and +2 a neighbouring C has moved into the vacant site and left its own, which makes another defect. So a level between such a charge and another joins two different defects. With the passivant: In HSE06 these atoms have left their sites in the clean stack, by up to 2.9 Å: in charge +3 and +2, O277; in charge +1 and 0, O222. The energies and levels of such a charge include that rearrangement.", "HSE06": 1.14, "HISS": 1.31, "TASK": 0.87, "r²SCAN": 0.74}, {"member": "2 H", "note": "In HSE06 these two charges are never the lowest together. In HSE06's charge +4 the passivant has left the defect's own atoms, and bonds to O190 and O235. In HSE06's charge +3 the passivant has left the defect's own atoms, and bonds to O190 and O277. In HSE06's charge +2 the passivant has left the defect's own atoms, and bonds to O190 and O277. Bare: In HSE06's charge +2, +1 and 0 a neighbouring C has moved into the vacant site and left its own, which makes another defect. So a level between such a charge and another joins two different defects. Bare: In HSE06 these atoms have left their sites in the clean stack, by up to 3.3 Å: in charge +2, O277; in charge +1 and 0, O222; in charge −1, Si173. The energies and levels of such a charge include that rearrangement. Bare: In HSE06's charge −1 the defect's rebonding has left C155 short of a bond, about 5 Å away and 1.4 Å into the 4H-SiC from interface 1, the Si face, (0001), of 4H-SiC under SiO₂. In charge −1 an unpaired electron is centred there. In HSE06's charge −1 the defect's rebonding has left C158 short of a bond, about 4 Å away and 1.5 Å into the 4H-SiC from interface 1, the Si face, (0001), of 4H-SiC under SiO₂. In charge −1 an unpaired electron is centred there. A carrier on such an atom counts as staying at the defect, but the place given and the model of the images don't follow it there. With the passivant: In HSE06's charge +4, +3 and +2 a neighbouring C has moved into the vacant site and left its own, which makes another defect. So a level between such a charge and another joins two different defects. With the passivant: In HSE06 these atoms have left their sites in the clean stack, by up to 3.3 Å: in charge +4, O277; in charge +3 and +2, O222. The energies and levels of such a charge include that rearrangement.", "HSE06": 1.05, "HISS": 1.42, "TASK": 0.7, "r²SCAN": 0.7}, {"member": "4 H", "note": "In HSE06 these two charges are never the lowest together. Bare: In HSE06's charge +2, +1 and 0 a neighbouring C has moved into the vacant site and left its own, which makes another defect. So a level between such a charge and another joins two different defects. Bare: In HSE06 these atoms have left their sites in the clean stack, by up to 3.3 Å: in charge +2, O277; in charge +1 and 0, O222; in charge −1, Si173. The energies and levels of such a charge include that rearrangement. Bare: In HSE06's charge −1 the defect's rebonding has left C155 short of a bond, about 5 Å away and 1.4 Å into the 4H-SiC from interface 1, the Si face, (0001), of 4H-SiC under SiO₂. In charge −1 an unpaired electron is centred there. In HSE06's charge −1 the defect's rebonding has left C158 short of a bond, about 4 Å away and 1.5 Å into the 4H-SiC from interface 1, the Si face, (0001), of 4H-SiC under SiO₂. In charge −1 an unpaired electron is centred there. A carrier on such an atom counts as staying at the defect, but the place given and the model of the images don't follow it there. With the passivant: In HSE06's charge +4 and +3 a neighbouring C has moved into the vacant site and left its own, which makes another defect. So a level between such a charge and another joins two different defects. With the passivant: In HSE06 these atoms have left their sites in the clean stack, by up to 2.9 Å: in charge +4 and +3, O277. The energies and levels of such a charge include that rearrangement.", "HSE06": -1.29, "HISS": -1.34, "TASK": -2.47, "r²SCAN": -1.9}], "agreement": {"margin": 0.05, "HISS against HSE06": {"on_each_member's_sign": {"agree": 3, "disagree": 0}, "on_each_pair's_order": {"agree": 2, "disagree": 1}, "mean_difference": 0.163, "mean_absolute_difference_as_percent_of_the_mean_size": 17.0, "mean_absolute_difference_in_changes_between_members_as_percent_of_their_mean_size": 17.3}, "TASK against HSE06": {"on_each_member's_sign": {"agree": 3, "disagree": 0}, "on_each_pair's_order": {"agree": 3, "disagree": 0}, "mean_difference": -0.6, "mean_absolute_difference_as_percent_of_the_mean_size": 51.7, "mean_absolute_difference_in_changes_between_members_as_percent_of_their_mean_size": 37.4}, "r²SCAN against HSE06": {"on_each_member's_sign": {"agree": 3, "disagree": 0}, "on_each_pair's_order": {"agree": 2, "disagree": 0, "too_close_to_tell": 1}, "mean_difference": -0.453, "mean_absolute_difference_as_percent_of_the_mean_size": 39.1, "mean_absolute_difference_in_changes_between_members_as_percent_of_their_mean_size": 10.7}}}, {"quantity": "the level +2/+1 with the passivant, in eV over the valence edge of 4H-SiC", "methods_and_checks": ["Plane-wave PAW DFT, with waves that fade out about a cutoff of 510 eV and end at 561, the one k-point (¼, ¼, ¼) and 0.01 eV of Gaussian smearing. The meta-GGA r²SCAN and the screened hybrid HSE06 each relaxed all the atoms, at a fixed lattice. The learned potential PET-MAD proposed the forms. Each defect is in its lowest held charge, and a group such as OH is whole unless a note says otherwise. A layer's band edges are calculated apart, in the same functional on a k-mesh, and lined up by the potential at its inner atoms. They are the bulk material's, and lack a thin layer's confinement, though a monolayer's are those of the lone sheet. A crystal's have r²SCAN's shift from spin–orbit coupling, which nothing else has, and a glass's lie in the tails of its bands. Against 10 measured activation energies of H₂'s reaction with dangling bonds and of the H's loss, with zero-point terms, HSE06 was 0.35 eV off on average (16% of their size). That missed our marks, but beat predicting no change between like cases. The others' mean misses were: HISS 0.36 eV (17%), r²SCAN 0.39 eV (18%). At the Si and Ge of a channel, its barriers counted from H₂ in the gas were on average 0.33 eV too low (21%), and its energies to free an H atom 0.48 eV too high (18%). Some of the measured barriers count from H₂ dissolved in the oxide, which could move that first error by 0.1 eV (6%) either way. Those are all in Si, SiGe, SiC or SiO₂, and no other material's, passivant's or step's energy was checked. r²SCAN's anharmonic X–H stretches were on average 2.6% from 12 measured ones, some of them on free surfaces. That failed our check, as it did no better between like cases than predicting no change. Against 10 measured levels of dangling bonds at Si and SiC under SiO₂, HSE06 was 0.58 eV off on average (28% of the gap). That failed our check, as it did no better between like cases than predicting no change. On Si its +1/0 levels were on average 0.31 eV too low (28%), and its 0/−1 levels 0.13 eV too high (12%). On SiC those of a C adatom over a second-layer C, which may not be the measured centre, were 2.01 eV too high (62%). On the hollow site, which was tried afterwards, its +1/0 level was 0.43 eV too low (13%), and its 0/−1 level 0.92 eV too high (28%). Against 46 measured levels of main-group defects in bulk crystals, placed in the middle of such stacks' channels, HSE06 gave a value for 43, and was 0.13 eV off on average (7% of the gap). That missed our marks, but beat predicting no change between like cases. Against 24 measured levels of transition metals placed likewise, HSE06 was 0.18 eV off on average (13% of the gap). That passed our check. Against 9 measured levels in insulators, which are less surely assigned, HSE06 gave a value for 7, and was 0.54 eV off on average (8% of the insulator's calculated gap), mostly too low. That missed our marks, but beat predicting no change between like cases. Against 36 measured valence offsets at insulators, HSE06 was 0.73 eV off on average (36% of their size), mostly too low. That missed our marks, but beat predicting no change between like cases. HSE06's isotropic hyperfine couplings were a median of 22% from 9 measured ones. That missed our marks, but beat predicting no change between like cases. For SiO₂ on the polar faces of 4H-SiC, the HSE06 barrier for holes from 4H-SiC into amorphous SiO₂, at its (0001) face, is 0.64 eV (23%) under the median of 4 laboratories' measurements, which span 1.1 eV. For SiO₂ on the polar faces of 4H-SiC, the HSE06 barrier for electrons from the valence edge of 4H-SiC into amorphous SiO₂, at its (0001) face, is 0.72 eV (12%) under one laboratory's measurement."], "members": [{"member": "H", "note": "In HSE06 these two charges are never the lowest together. In HSE06's charge +3 the passivant has left the defect's own atoms, and bonds to O190. In HSE06's charge +2 the passivant has left the defect's own atoms, and bonds to O190. Bare: In HSE06's charge +2, +1 and 0 a neighbouring C has moved into the vacant site and left its own, which makes another defect. So a level between such a charge and another joins two different defects. Bare: In HSE06 these atoms have left their sites in the clean stack, by up to 3.3 Å: in charge +2, O277; in charge +1 and 0, O222; in charge −1, Si173. The energies and levels of such a charge include that rearrangement. Bare: In HSE06's charge −1 the defect's rebonding has left C155 short of a bond, about 5 Å away and 1.4 Å into the 4H-SiC from interface 1, the Si face, (0001), of 4H-SiC under SiO₂. In charge −1 an unpaired electron is centred there. In HSE06's charge −1 the defect's rebonding has left C158 short of a bond, about 4 Å away and 1.5 Å into the 4H-SiC from interface 1, the Si face, (0001), of 4H-SiC under SiO₂. In charge −1 an unpaired electron is centred there. A carrier on such an atom counts as staying at the defect, but the place given and the model of the images don't follow it there. With the passivant: In HSE06's charge +3 and +2 a neighbouring C has moved into the vacant site and left its own, which makes another defect. So a level between such a charge and another joins two different defects. With the passivant: In HSE06 these atoms have left their sites in the clean stack, by up to 2.9 Å: in charge +3 and +2, O277; in charge +1 and 0, O222. The energies and levels of such a charge include that rearrangement.", "HSE06": 1.24, "HISS": 1.28, "TASK": 0.16, "r²SCAN": 0.54}, {"member": "4 H", "note": "In HSE06 these two charges are never the lowest together. Bare: In HSE06's charge +2, +1 and 0 a neighbouring C has moved into the vacant site and left its own, which makes another defect. So a level between such a charge and another joins two different defects. Bare: In HSE06 these atoms have left their sites in the clean stack, by up to 3.3 Å: in charge +2, O277; in charge +1 and 0, O222; in charge −1, Si173. The energies and levels of such a charge include that rearrangement. Bare: In HSE06's charge −1 the defect's rebonding has left C155 short of a bond, about 5 Å away and 1.4 Å into the 4H-SiC from interface 1, the Si face, (0001), of 4H-SiC under SiO₂. In charge −1 an unpaired electron is centred there. In HSE06's charge −1 the defect's rebonding has left C158 short of a bond, about 4 Å away and 1.5 Å into the 4H-SiC from interface 1, the Si face, (0001), of 4H-SiC under SiO₂. In charge −1 an unpaired electron is centred there. A carrier on such an atom counts as staying at the defect, but the place given and the model of the images don't follow it there. With the passivant: In HSE06's charge +4 and +3 a neighbouring C has moved into the vacant site and left its own, which makes another defect. So a level between such a charge and another joins two different defects. With the passivant: In HSE06 these atoms have left their sites in the clean stack, by up to 2.9 Å: in charge +4 and +3, O277. The energies and levels of such a charge include that rearrangement.", "HSE06": 0.88, "HISS": 1.31, "TASK": 0.45, "r²SCAN": 0.51}], "agreement": {"margin": 0.05, "HISS against HSE06": {"on_each_member's_sign": {"agree": 2, "disagree": 0}, "on_each_pair's_order": {"agree": 0, "disagree": 0, "too_close_to_tell": 1}, "mean_difference": 0.235, "mean_absolute_difference_as_percent_of_the_mean_size": 22.2, "mean_absolute_difference_in_changes_between_members_as_percent_of_their_mean_size": 108.3}, "TASK against HSE06": {"on_each_member's_sign": {"agree": 2, "disagree": 0}, "on_each_pair's_order": {"agree": 0, "disagree": 1}, "mean_difference": -0.755, "mean_absolute_difference_as_percent_of_the_mean_size": 71.2, "mean_absolute_difference_in_changes_between_members_as_percent_of_their_mean_size": 180.6}, "r²SCAN against HSE06": {"on_each_member's_sign": {"agree": 2, "disagree": 0}, "on_each_pair's_order": {"agree": 0, "disagree": 0, "too_close_to_tell": 1}, "mean_difference": -0.535, "mean_absolute_difference_as_percent_of_the_mean_size": 50.5, "mean_absolute_difference_in_changes_between_members_as_percent_of_their_mean_size": 91.7}}}, {"quantity": "the level +1/0 with the passivant, in eV over the valence edge of 4H-SiC", "methods_and_checks": ["Plane-wave PAW DFT, with waves that fade out about a cutoff of 510 eV and end at 561, the one k-point (¼, ¼, ¼) and 0.01 eV of Gaussian smearing. The meta-GGA r²SCAN and the screened hybrid HSE06 each relaxed all the atoms, at a fixed lattice. The learned potential PET-MAD proposed the forms. Each defect is in its lowest held charge, and a group such as OH is whole unless a note says otherwise. A layer's band edges are calculated apart, in the same functional on a k-mesh, and lined up by the potential at its inner atoms. They are the bulk material's, and lack a thin layer's confinement, though a monolayer's are those of the lone sheet. A crystal's have r²SCAN's shift from spin–orbit coupling, which nothing else has, and a glass's lie in the tails of its bands. Against 10 measured activation energies of H₂'s reaction with dangling bonds and of the H's loss, with zero-point terms, HSE06 was 0.35 eV off on average (16% of their size). That missed our marks, but beat predicting no change between like cases. The others' mean misses were: HISS 0.36 eV (17%), r²SCAN 0.39 eV (18%). At the Si and Ge of a channel, its barriers counted from H₂ in the gas were on average 0.33 eV too low (21%), and its energies to free an H atom 0.48 eV too high (18%). Some of the measured barriers count from H₂ dissolved in the oxide, which could move that first error by 0.1 eV (6%) either way. Those are all in Si, SiGe, SiC or SiO₂, and no other material's, passivant's or step's energy was checked. r²SCAN's anharmonic X–H stretches were on average 2.6% from 12 measured ones, some of them on free surfaces. That failed our check, as it did no better between like cases than predicting no change. Against 10 measured levels of dangling bonds at Si and SiC under SiO₂, HSE06 was 0.58 eV off on average (28% of the gap). That failed our check, as it did no better between like cases than predicting no change. On Si its +1/0 levels were on average 0.31 eV too low (28%), and its 0/−1 levels 0.13 eV too high (12%). On SiC those of a C adatom over a second-layer C, which may not be the measured centre, were 2.01 eV too high (62%). On the hollow site, which was tried afterwards, its +1/0 level was 0.43 eV too low (13%), and its 0/−1 level 0.92 eV too high (28%). Against 46 measured levels of main-group defects in bulk crystals, placed in the middle of such stacks' channels, HSE06 gave a value for 43, and was 0.13 eV off on average (7% of the gap). That missed our marks, but beat predicting no change between like cases. Against 24 measured levels of transition metals placed likewise, HSE06 was 0.18 eV off on average (13% of the gap). That passed our check. Against 9 measured levels in insulators, which are less surely assigned, HSE06 gave a value for 7, and was 0.54 eV off on average (8% of the insulator's calculated gap), mostly too low. That missed our marks, but beat predicting no change between like cases. Against 36 measured valence offsets at insulators, HSE06 was 0.73 eV off on average (36% of their size), mostly too low. That missed our marks, but beat predicting no change between like cases. HSE06's isotropic hyperfine couplings were a median of 22% from 9 measured ones. That missed our marks, but beat predicting no change between like cases. For SiO₂ on the polar faces of 4H-SiC, the HSE06 barrier for holes from 4H-SiC into amorphous SiO₂, at its (0001) face, is 0.64 eV (23%) under the median of 4 laboratories' measurements, which span 1.1 eV. For SiO₂ on the polar faces of 4H-SiC, the HSE06 barrier for electrons from the valence edge of 4H-SiC into amorphous SiO₂, at its (0001) face, is 0.72 eV (12%) under one laboratory's measurement."], "members": [{"member": "H", "note": "In HSE06 these two charges are never the lowest together. In HSE06's charge +3 the passivant has left the defect's own atoms, and bonds to O190. In HSE06's charge +2 the passivant has left the defect's own atoms, and bonds to O190. Bare: In HSE06's charge +2, +1 and 0 a neighbouring C has moved into the vacant site and left its own, which makes another defect. So a level between such a charge and another joins two different defects. Bare: In HSE06 these atoms have left their sites in the clean stack, by up to 3.3 Å: in charge +2, O277; in charge +1 and 0, O222; in charge −1, Si173. The energies and levels of such a charge include that rearrangement. Bare: In HSE06's charge −1 the defect's rebonding has left C155 short of a bond, about 5 Å away and 1.4 Å into the 4H-SiC from interface 1, the Si face, (0001), of 4H-SiC under SiO₂. In charge −1 an unpaired electron is centred there. In HSE06's charge −1 the defect's rebonding has left C158 short of a bond, about 4 Å away and 1.5 Å into the 4H-SiC from interface 1, the Si face, (0001), of 4H-SiC under SiO₂. In charge −1 an unpaired electron is centred there. A carrier on such an atom counts as staying at the defect, but the place given and the model of the images don't follow it there. With the passivant: In HSE06's charge +3 and +2 a neighbouring C has moved into the vacant site and left its own, which makes another defect. So a level between such a charge and another joins two different defects. With the passivant: In HSE06 these atoms have left their sites in the clean stack, by up to 2.9 Å: in charge +3 and +2, O277; in charge +1 and 0, O222. The energies and levels of such a charge include that rearrangement.", "HSE06": 0.57, "HISS": 0.92, "TASK": 0.23, "r²SCAN": 0.29}, {"member": "3 H", "note": "In HSE06's charge +5 the passivant has left the defect's own atoms, and bonds to C181, O190 and O235. In HSE06's charge +4 the passivant has left the defect's own atoms, and bonds to C181, O190 and O235. In HSE06's charge +3 the passivant has left the defect's own atoms, and bonds to C181, O190 and O235. Bare: In HSE06's charge +2, +1 and 0 a neighbouring C has moved into the vacant site and left its own, which makes another defect. So a level between such a charge and another joins two different defects. Bare: In HSE06 these atoms have left their sites in the clean stack, by up to 3.3 Å: in charge +2, O277; in charge +1 and 0, O222; in charge −1, Si173. The energies and levels of such a charge include that rearrangement. Bare: In HSE06's charge −1 the defect's rebonding has left C155 short of a bond, about 5 Å away and 1.4 Å into the 4H-SiC from interface 1, the Si face, (0001), of 4H-SiC under SiO₂. In charge −1 an unpaired electron is centred there. In HSE06's charge −1 the defect's rebonding has left C158 short of a bond, about 4 Å away and 1.5 Å into the 4H-SiC from interface 1, the Si face, (0001), of 4H-SiC under SiO₂. In charge −1 an unpaired electron is centred there. A carrier on such an atom counts as staying at the defect, but the place given and the model of the images don't follow it there. With the passivant: In HSE06's charge +5, +4 and +3 a neighbouring C has moved into the vacant site and left its own, which makes another defect. So a level between such a charge and another joins two different defects. With the passivant: In HSE06 these atoms have left their sites in the clean stack, by up to 3.3 Å: in charge +5, +4 and +3, O222 and O229. The energies and levels of such a charge include that rearrangement. With the passivant: In HSE06's charge +5, +4 and +3 the defect's rebonding has left Si175 short of a bond, about 4 Å away and 1.2 Å into the 4H-SiC from interface 1, the Si face, (0001), of 4H-SiC under SiO₂. A carrier on such an atom counts as staying at the defect, but the place given and the model of the images don't follow it there. ", "HSE06": -0.05, "HISS": -0.01, "TASK": -0.32, "r²SCAN": -0.25}, {"member": "4 H", "note": "In HSE06 these two charges are never the lowest together. Bare: In HSE06's charge +2, +1 and 0 a neighbouring C has moved into the vacant site and left its own, which makes another defect. So a level between such a charge and another joins two different defects. Bare: In HSE06 these atoms have left their sites in the clean stack, by up to 3.3 Å: in charge +2, O277; in charge +1 and 0, O222; in charge −1, Si173. The energies and levels of such a charge include that rearrangement. Bare: In HSE06's charge −1 the defect's rebonding has left C155 short of a bond, about 5 Å away and 1.4 Å into the 4H-SiC from interface 1, the Si face, (0001), of 4H-SiC under SiO₂. In charge −1 an unpaired electron is centred there. In HSE06's charge −1 the defect's rebonding has left C158 short of a bond, about 4 Å away and 1.5 Å into the 4H-SiC from interface 1, the Si face, (0001), of 4H-SiC under SiO₂. In charge −1 an unpaired electron is centred there. A carrier on such an atom counts as staying at the defect, but the place given and the model of the images don't follow it there. With the passivant: In HSE06's charge +4 and +3 a neighbouring C has moved into the vacant site and left its own, which makes another defect. So a level between such a charge and another joins two different defects. With the passivant: In HSE06 these atoms have left their sites in the clean stack, by up to 2.9 Å: in charge +4 and +3, O277. The energies and levels of such a charge include that rearrangement.", "HSE06": -3.34, "HISS": -3.27, "TASK": -4.04, "r²SCAN": -3.69}], "agreement": {"margin": 0.05, "HISS against HSE06": {"on_each_member's_sign": {"agree": 2, "disagree": 0, "too_close_to_tell": 1}, "on_each_pair's_order": {"agree": 3, "disagree": 0}, "mean_difference": 0.153, "mean_absolute_difference_as_percent_of_the_mean_size": 11.6, "mean_absolute_difference_in_changes_between_members_as_percent_of_their_mean_size": 7.9}, "TASK against HSE06": {"on_each_member's_sign": {"agree": 2, "disagree": 0, "too_close_to_tell": 1}, "on_each_pair's_order": {"agree": 3, "disagree": 0}, "mean_difference": -0.437, "mean_absolute_difference_as_percent_of_the_mean_size": 33.1, "mean_absolute_difference_in_changes_between_members_as_percent_of_their_mean_size": 11.0}, "r²SCAN against HSE06": {"on_each_member's_sign": {"agree": 2, "disagree": 0, "too_close_to_tell": 1}, "on_each_pair's_order": {"agree": 3, "disagree": 0}, "mean_difference": -0.277, "mean_absolute_difference_as_percent_of_the_mean_size": 21.0, "mean_absolute_difference_in_changes_between_members_as_percent_of_their_mean_size": 3.8}}}, {"quantity": "the level 0/−1 with the passivant, in eV over the valence edge of 4H-SiC", "methods_and_checks": ["Plane-wave PAW DFT, with waves that fade out about a cutoff of 510 eV and end at 561, the one k-point (¼, ¼, ¼) and 0.01 eV of Gaussian smearing. The meta-GGA r²SCAN and the screened hybrid HSE06 each relaxed all the atoms, at a fixed lattice. The learned potential PET-MAD proposed the forms. Each defect is in its lowest held charge, and a group such as OH is whole unless a note says otherwise. A layer's band edges are calculated apart, in the same functional on a k-mesh, and lined up by the potential at its inner atoms. They are the bulk material's, and lack a thin layer's confinement, though a monolayer's are those of the lone sheet. A crystal's have r²SCAN's shift from spin–orbit coupling, which nothing else has, and a glass's lie in the tails of its bands. Against 10 measured activation energies of H₂'s reaction with dangling bonds and of the H's loss, with zero-point terms, HSE06 was 0.35 eV off on average (16% of their size). That missed our marks, but beat predicting no change between like cases. The others' mean misses were: HISS 0.36 eV (17%), r²SCAN 0.39 eV (18%). At the Si and Ge of a channel, its barriers counted from H₂ in the gas were on average 0.33 eV too low (21%), and its energies to free an H atom 0.48 eV too high (18%). Some of the measured barriers count from H₂ dissolved in the oxide, which could move that first error by 0.1 eV (6%) either way. Those are all in Si, SiGe, SiC or SiO₂, and no other material's, passivant's or step's energy was checked. r²SCAN's anharmonic X–H stretches were on average 2.6% from 12 measured ones, some of them on free surfaces. That failed our check, as it did no better between like cases than predicting no change. Against 10 measured levels of dangling bonds at Si and SiC under SiO₂, HSE06 was 0.58 eV off on average (28% of the gap). That failed our check, as it did no better between like cases than predicting no change. On Si its +1/0 levels were on average 0.31 eV too low (28%), and its 0/−1 levels 0.13 eV too high (12%). On SiC those of a C adatom over a second-layer C, which may not be the measured centre, were 2.01 eV too high (62%). On the hollow site, which was tried afterwards, its +1/0 level was 0.43 eV too low (13%), and its 0/−1 level 0.92 eV too high (28%). Against 46 measured levels of main-group defects in bulk crystals, placed in the middle of such stacks' channels, HSE06 gave a value for 43, and was 0.13 eV off on average (7% of the gap). That missed our marks, but beat predicting no change between like cases. Against 24 measured levels of transition metals placed likewise, HSE06 was 0.18 eV off on average (13% of the gap). That passed our check. Against 9 measured levels in insulators, which are less surely assigned, HSE06 gave a value for 7, and was 0.54 eV off on average (8% of the insulator's calculated gap), mostly too low. That missed our marks, but beat predicting no change between like cases. Against 36 measured valence offsets at insulators, HSE06 was 0.73 eV off on average (36% of their size), mostly too low. That missed our marks, but beat predicting no change between like cases. HSE06's isotropic hyperfine couplings were a median of 22% from 9 measured ones. That missed our marks, but beat predicting no change between like cases. For SiO₂ on the polar faces of 4H-SiC, the HSE06 barrier for holes from 4H-SiC into amorphous SiO₂, at its (0001) face, is 0.64 eV (23%) under the median of 4 laboratories' measurements, which span 1.1 eV. For SiO₂ on the polar faces of 4H-SiC, the HSE06 barrier for electrons from the valence edge of 4H-SiC into amorphous SiO₂, at its (0001) face, is 0.72 eV (12%) under one laboratory's measurement."], "members": [{"member": "H", "note": "In HSE06's charge +3 the passivant has left the defect's own atoms, and bonds to O190. In HSE06's charge +2 the passivant has left the defect's own atoms, and bonds to O190. Bare: In HSE06's charge +2, +1 and 0 a neighbouring C has moved into the vacant site and left its own, which makes another defect. So a level between such a charge and another joins two different defects. Bare: In HSE06 these atoms have left their sites in the clean stack, by up to 3.3 Å: in charge +2, O277; in charge +1 and 0, O222; in charge −1, Si173. The energies and levels of such a charge include that rearrangement. Bare: In HSE06's charge −1 the defect's rebonding has left C155 short of a bond, about 5 Å away and 1.4 Å into the 4H-SiC from interface 1, the Si face, (0001), of 4H-SiC under SiO₂. In charge −1 an unpaired electron is centred there. In HSE06's charge −1 the defect's rebonding has left C158 short of a bond, about 4 Å away and 1.5 Å into the 4H-SiC from interface 1, the Si face, (0001), of 4H-SiC under SiO₂. In charge −1 an unpaired electron is centred there. A carrier on such an atom counts as staying at the defect, but the place given and the model of the images don't follow it there. With the passivant: In HSE06's charge +3 and +2 a neighbouring C has moved into the vacant site and left its own, which makes another defect. So a level between such a charge and another joins two different defects. With the passivant: In HSE06 these atoms have left their sites in the clean stack, by up to 2.9 Å: in charge +3 and +2, O277; in charge +1 and 0, O222. The energies and levels of such a charge include that rearrangement.", "HSE06": 1.77, "HISS": 2.08, "TASK": 0.75, "r²SCAN": 1.0}, {"member": "2 H", "note": "In HSE06's charge +4 the passivant has left the defect's own atoms, and bonds to O190 and O235. In HSE06's charge +3 the passivant has left the defect's own atoms, and bonds to O190 and O277. In HSE06's charge +2 the passivant has left the defect's own atoms, and bonds to O190 and O277. Bare: In HSE06's charge +2, +1 and 0 a neighbouring C has moved into the vacant site and left its own, which makes another defect. So a level between such a charge and another joins two different defects. Bare: In HSE06 these atoms have left their sites in the clean stack, by up to 3.3 Å: in charge +2, O277; in charge +1 and 0, O222; in charge −1, Si173. The energies and levels of such a charge include that rearrangement. Bare: In HSE06's charge −1 the defect's rebonding has left C155 short of a bond, about 5 Å away and 1.4 Å into the 4H-SiC from interface 1, the Si face, (0001), of 4H-SiC under SiO₂. In charge −1 an unpaired electron is centred there. In HSE06's charge −1 the defect's rebonding has left C158 short of a bond, about 4 Å away and 1.5 Å into the 4H-SiC from interface 1, the Si face, (0001), of 4H-SiC under SiO₂. In charge −1 an unpaired electron is centred there. A carrier on such an atom counts as staying at the defect, but the place given and the model of the images don't follow it there. With the passivant: In HSE06's charge +4, +3 and +2 a neighbouring C has moved into the vacant site and left its own, which makes another defect. So a level between such a charge and another joins two different defects. With the passivant: In HSE06 these atoms have left their sites in the clean stack, by up to 3.3 Å: in charge +4, O277; in charge +3 and +2, O222. The energies and levels of such a charge include that rearrangement.", "HSE06": 1.27, "HISS": 1.7, "TASK": 1.07, "r²SCAN": 0.87}, {"member": "3 H", "note": "In HSE06's charge +5 the passivant has left the defect's own atoms, and bonds to C181, O190 and O235. In HSE06's charge +4 the passivant has left the defect's own atoms, and bonds to C181, O190 and O235. In HSE06's charge +3 the passivant has left the defect's own atoms, and bonds to C181, O190 and O235. Bare: In HSE06's charge +2, +1 and 0 a neighbouring C has moved into the vacant site and left its own, which makes another defect. So a level between such a charge and another joins two different defects. Bare: In HSE06 these atoms have left their sites in the clean stack, by up to 3.3 Å: in charge +2, O277; in charge +1 and 0, O222; in charge −1, Si173. The energies and levels of such a charge include that rearrangement. Bare: In HSE06's charge −1 the defect's rebonding has left C155 short of a bond, about 5 Å away and 1.4 Å into the 4H-SiC from interface 1, the Si face, (0001), of 4H-SiC under SiO₂. In charge −1 an unpaired electron is centred there. In HSE06's charge −1 the defect's rebonding has left C158 short of a bond, about 4 Å away and 1.5 Å into the 4H-SiC from interface 1, the Si face, (0001), of 4H-SiC under SiO₂. In charge −1 an unpaired electron is centred there. A carrier on such an atom counts as staying at the defect, but the place given and the model of the images don't follow it there. With the passivant: In HSE06's charge +5, +4 and +3 a neighbouring C has moved into the vacant site and left its own, which makes another defect. So a level between such a charge and another joins two different defects. With the passivant: In HSE06 these atoms have left their sites in the clean stack, by up to 3.3 Å: in charge +5, +4 and +3, O222 and O229. The energies and levels of such a charge include that rearrangement. With the passivant: In HSE06's charge +5, +4 and +3 the defect's rebonding has left Si175 short of a bond, about 4 Å away and 1.2 Å into the 4H-SiC from interface 1, the Si face, (0001), of 4H-SiC under SiO₂. A carrier on such an atom counts as staying at the defect, but the place given and the model of the images don't follow it there. ", "HSE06": 1.62, "HISS": 2.07, "TASK": 1.25, "r²SCAN": 1.26}], "agreement": {"margin": 0.05, "HISS against HSE06": {"on_each_member's_sign": {"agree": 3, "disagree": 0}, "on_each_pair's_order": {"agree": 2, "disagree": 0, "too_close_to_tell": 1}, "mean_difference": 0.397, "mean_absolute_difference_as_percent_of_the_mean_size": 25.5, "mean_absolute_difference_in_changes_between_members_as_percent_of_their_mean_size": 28.0}, "TASK against HSE06": {"on_each_member's_sign": {"agree": 3, "disagree": 0}, "on_each_pair's_order": {"agree": 1, "disagree": 2}, "mean_difference": -0.53, "mean_absolute_difference_as_percent_of_the_mean_size": 34.1, "mean_absolute_difference_in_changes_between_members_as_percent_of_their_mean_size": 164.0}, "r²SCAN against HSE06": {"on_each_member's_sign": {"agree": 3, "disagree": 0}, "on_each_pair's_order": {"agree": 2, "disagree": 1}, "mean_difference": -0.51, "mean_absolute_difference_as_percent_of_the_mean_size": 32.8, "mean_absolute_difference_in_changes_between_members_as_percent_of_their_mean_size": 82.0}}}, {"quantity": "the level −1/−2 with the passivant, in eV over the valence edge of 4H-SiC", "methods_and_checks": ["Plane-wave PAW DFT, with waves that fade out about a cutoff of 510 eV and end at 561, the one k-point (¼, ¼, ¼) and 0.01 eV of Gaussian smearing. The meta-GGA r²SCAN and the screened hybrid HSE06 each relaxed all the atoms, at a fixed lattice. The learned potential PET-MAD proposed the forms. Each defect is in its lowest held charge, and a group such as OH is whole unless a note says otherwise. A layer's band edges are calculated apart, in the same functional on a k-mesh, and lined up by the potential at its inner atoms. They are the bulk material's, and lack a thin layer's confinement, though a monolayer's are those of the lone sheet. A crystal's have r²SCAN's shift from spin–orbit coupling, which nothing else has, and a glass's lie in the tails of its bands. Against 10 measured activation energies of H₂'s reaction with dangling bonds and of the H's loss, with zero-point terms, HSE06 was 0.35 eV off on average (16% of their size). That missed our marks, but beat predicting no change between like cases. The others' mean misses were: HISS 0.36 eV (17%), r²SCAN 0.39 eV (18%). At the Si and Ge of a channel, its barriers counted from H₂ in the gas were on average 0.33 eV too low (21%), and its energies to free an H atom 0.48 eV too high (18%). Some of the measured barriers count from H₂ dissolved in the oxide, which could move that first error by 0.1 eV (6%) either way. Those are all in Si, SiGe, SiC or SiO₂, and no other material's, passivant's or step's energy was checked. r²SCAN's anharmonic X–H stretches were on average 2.6% from 12 measured ones, some of them on free surfaces. That failed our check, as it did no better between like cases than predicting no change. Against 10 measured levels of dangling bonds at Si and SiC under SiO₂, HSE06 was 0.58 eV off on average (28% of the gap). That failed our check, as it did no better between like cases than predicting no change. On Si its +1/0 levels were on average 0.31 eV too low (28%), and its 0/−1 levels 0.13 eV too high (12%). On SiC those of a C adatom over a second-layer C, which may not be the measured centre, were 2.01 eV too high (62%). On the hollow site, which was tried afterwards, its +1/0 level was 0.43 eV too low (13%), and its 0/−1 level 0.92 eV too high (28%). Against 46 measured levels of main-group defects in bulk crystals, placed in the middle of such stacks' channels, HSE06 gave a value for 43, and was 0.13 eV off on average (7% of the gap). That missed our marks, but beat predicting no change between like cases. Against 24 measured levels of transition metals placed likewise, HSE06 was 0.18 eV off on average (13% of the gap). That passed our check. Against 9 measured levels in insulators, which are less surely assigned, HSE06 gave a value for 7, and was 0.54 eV off on average (8% of the insulator's calculated gap), mostly too low. That missed our marks, but beat predicting no change between like cases. Against 36 measured valence offsets at insulators, HSE06 was 0.73 eV off on average (36% of their size), mostly too low. That missed our marks, but beat predicting no change between like cases. HSE06's isotropic hyperfine couplings were a median of 22% from 9 measured ones. That missed our marks, but beat predicting no change between like cases. For SiO₂ on the polar faces of 4H-SiC, the HSE06 barrier for holes from 4H-SiC into amorphous SiO₂, at its (0001) face, is 0.64 eV (23%) under the median of 4 laboratories' measurements, which span 1.1 eV. For SiO₂ on the polar faces of 4H-SiC, the HSE06 barrier for electrons from the valence edge of 4H-SiC into amorphous SiO₂, at its (0001) face, is 0.72 eV (12%) under one laboratory's measurement."], "members": [{"member": "H", "note": "In HSE06's charge +3 the passivant has left the defect's own atoms, and bonds to O190. In HSE06's charge +2 the passivant has left the defect's own atoms, and bonds to O190. Bare: In HSE06's charge +2, +1 and 0 a neighbouring C has moved into the vacant site and left its own, which makes another defect. So a level between such a charge and another joins two different defects. Bare: In HSE06 these atoms have left their sites in the clean stack, by up to 3.3 Å: in charge +2, O277; in charge +1 and 0, O222; in charge −1, Si173. The energies and levels of such a charge include that rearrangement. Bare: In HSE06's charge −1 the defect's rebonding has left C155 short of a bond, about 5 Å away and 1.4 Å into the 4H-SiC from interface 1, the Si face, (0001), of 4H-SiC under SiO₂. In charge −1 an unpaired electron is centred there. In HSE06's charge −1 the defect's rebonding has left C158 short of a bond, about 4 Å away and 1.5 Å into the 4H-SiC from interface 1, the Si face, (0001), of 4H-SiC under SiO₂. In charge −1 an unpaired electron is centred there. A carrier on such an atom counts as staying at the defect, but the place given and the model of the images don't follow it there. With the passivant: In HSE06's charge +3 and +2 a neighbouring C has moved into the vacant site and left its own, which makes another defect. So a level between such a charge and another joins two different defects. With the passivant: In HSE06 these atoms have left their sites in the clean stack, by up to 2.9 Å: in charge +3 and +2, O277; in charge +1 and 0, O222. The energies and levels of such a charge include that rearrangement.", "HSE06": 1.88, "HISS": 2.38, "TASK": 1.51, "r²SCAN": 1.48}, {"member": "2 H", "note": "In HSE06's charge +4 the passivant has left the defect's own atoms, and bonds to O190 and O235. In HSE06's charge +3 the passivant has left the defect's own atoms, and bonds to O190 and O277. In HSE06's charge +2 the passivant has left the defect's own atoms, and bonds to O190 and O277. Bare: In HSE06's charge +2, +1 and 0 a neighbouring C has moved into the vacant site and left its own, which makes another defect. So a level between such a charge and another joins two different defects. Bare: In HSE06 these atoms have left their sites in the clean stack, by up to 3.3 Å: in charge +2, O277; in charge +1 and 0, O222; in charge −1, Si173. The energies and levels of such a charge include that rearrangement. Bare: In HSE06's charge −1 the defect's rebonding has left C155 short of a bond, about 5 Å away and 1.4 Å into the 4H-SiC from interface 1, the Si face, (0001), of 4H-SiC under SiO₂. In charge −1 an unpaired electron is centred there. In HSE06's charge −1 the defect's rebonding has left C158 short of a bond, about 4 Å away and 1.5 Å into the 4H-SiC from interface 1, the Si face, (0001), of 4H-SiC under SiO₂. In charge −1 an unpaired electron is centred there. A carrier on such an atom counts as staying at the defect, but the place given and the model of the images don't follow it there. With the passivant: In HSE06's charge +4, +3 and +2 a neighbouring C has moved into the vacant site and left its own, which makes another defect. So a level between such a charge and another joins two different defects. With the passivant: In HSE06 these atoms have left their sites in the clean stack, by up to 3.3 Å: in charge +4, O277; in charge +3 and +2, O222. The energies and levels of such a charge include that rearrangement.", "HSE06": 1.85, "HISS": 2.32, "TASK": 1.51, "r²SCAN": 1.49}], "agreement": {"margin": 0.05, "HISS against HSE06": {"on_each_member's_sign": {"agree": 2, "disagree": 0}, "on_each_pair's_order": {"agree": 0, "disagree": 0, "too_close_to_tell": 1}, "mean_difference": 0.485, "mean_absolute_difference_as_percent_of_the_mean_size": 26.0, "mean_absolute_difference_in_changes_between_members_as_percent_of_their_mean_size": null}, "TASK against HSE06": {"on_each_member's_sign": {"agree": 2, "disagree": 0}, "on_each_pair's_order": {"agree": 0, "disagree": 0, "too_close_to_tell": 1}, "mean_difference": -0.355, "mean_absolute_difference_as_percent_of_the_mean_size": 19.0, "mean_absolute_difference_in_changes_between_members_as_percent_of_their_mean_size": null}, "r²SCAN against HSE06": {"on_each_member's_sign": {"agree": 2, "disagree": 0}, "on_each_pair's_order": {"agree": 0, "disagree": 0, "too_close_to_tell": 1}, "mean_difference": -0.38, "mean_absolute_difference_as_percent_of_the_mean_size": 20.4, "mean_absolute_difference_in_changes_between_members_as_percent_of_their_mean_size": null}}}, {"quantity": "the level +4/+3 with the passivant, in eV over the valence edge of 4H-SiC", "methods_and_checks": ["Plane-wave PAW DFT, with waves that fade out about a cutoff of 510 eV and end at 561, the one k-point (¼, ¼, ¼) and 0.01 eV of Gaussian smearing. The meta-GGA r²SCAN and the screened hybrid HSE06 each relaxed all the atoms, at a fixed lattice. The learned potential PET-MAD proposed the forms. Each defect is in its lowest held charge, and a group such as OH is whole unless a note says otherwise. A layer's band edges are calculated apart, in the same functional on a k-mesh, and lined up by the potential at its inner atoms. They are the bulk material's, and lack a thin layer's confinement, though a monolayer's are those of the lone sheet. A crystal's have r²SCAN's shift from spin–orbit coupling, which nothing else has, and a glass's lie in the tails of its bands. Against 10 measured activation energies of H₂'s reaction with dangling bonds and of the H's loss, with zero-point terms, HSE06 was 0.35 eV off on average (16% of their size). That missed our marks, but beat predicting no change between like cases. The others' mean misses were: HISS 0.36 eV (17%), r²SCAN 0.39 eV (18%). At the Si and Ge of a channel, its barriers counted from H₂ in the gas were on average 0.33 eV too low (21%), and its energies to free an H atom 0.48 eV too high (18%). Some of the measured barriers count from H₂ dissolved in the oxide, which could move that first error by 0.1 eV (6%) either way. Those are all in Si, SiGe, SiC or SiO₂, and no other material's, passivant's or step's energy was checked. r²SCAN's anharmonic X–H stretches were on average 2.6% from 12 measured ones, some of them on free surfaces. That failed our check, as it did no better between like cases than predicting no change. Against 10 measured levels of dangling bonds at Si and SiC under SiO₂, HSE06 was 0.58 eV off on average (28% of the gap). That failed our check, as it did no better between like cases than predicting no change. On Si its +1/0 levels were on average 0.31 eV too low (28%), and its 0/−1 levels 0.13 eV too high (12%). On SiC those of a C adatom over a second-layer C, which may not be the measured centre, were 2.01 eV too high (62%). On the hollow site, which was tried afterwards, its +1/0 level was 0.43 eV too low (13%), and its 0/−1 level 0.92 eV too high (28%). Against 46 measured levels of main-group defects in bulk crystals, placed in the middle of such stacks' channels, HSE06 gave a value for 43, and was 0.13 eV off on average (7% of the gap). That missed our marks, but beat predicting no change between like cases. Against 24 measured levels of transition metals placed likewise, HSE06 was 0.18 eV off on average (13% of the gap). That passed our check. Against 9 measured levels in insulators, which are less surely assigned, HSE06 gave a value for 7, and was 0.54 eV off on average (8% of the insulator's calculated gap), mostly too low. That missed our marks, but beat predicting no change between like cases. Against 36 measured valence offsets at insulators, HSE06 was 0.73 eV off on average (36% of their size), mostly too low. That missed our marks, but beat predicting no change between like cases. HSE06's isotropic hyperfine couplings were a median of 22% from 9 measured ones. That missed our marks, but beat predicting no change between like cases. For SiO₂ on the polar faces of 4H-SiC, the HSE06 barrier for holes from 4H-SiC into amorphous SiO₂, at its (0001) face, is 0.64 eV (23%) under the median of 4 laboratories' measurements, which span 1.1 eV. For SiO₂ on the polar faces of 4H-SiC, the HSE06 barrier for electrons from the valence edge of 4H-SiC into amorphous SiO₂, at its (0001) face, is 0.72 eV (12%) under one laboratory's measurement."], "members": [{"member": "2 H", "note": "In HSE06 these two charges are never the lowest together. In HSE06's charge +4 the passivant has left the defect's own atoms, and bonds to O190 and O235. In HSE06's charge +3 the passivant has left the defect's own atoms, and bonds to O190 and O277. In HSE06's charge +2 the passivant has left the defect's own atoms, and bonds to O190 and O277. Bare: In HSE06's charge +2, +1 and 0 a neighbouring C has moved into the vacant site and left its own, which makes another defect. So a level between such a charge and another joins two different defects. Bare: In HSE06 these atoms have left their sites in the clean stack, by up to 3.3 Å: in charge +2, O277; in charge +1 and 0, O222; in charge −1, Si173. The energies and levels of such a charge include that rearrangement. Bare: In HSE06's charge −1 the defect's rebonding has left C155 short of a bond, about 5 Å away and 1.4 Å into the 4H-SiC from interface 1, the Si face, (0001), of 4H-SiC under SiO₂. In charge −1 an unpaired electron is centred there. In HSE06's charge −1 the defect's rebonding has left C158 short of a bond, about 4 Å away and 1.5 Å into the 4H-SiC from interface 1, the Si face, (0001), of 4H-SiC under SiO₂. In charge −1 an unpaired electron is centred there. A carrier on such an atom counts as staying at the defect, but the place given and the model of the images don't follow it there. With the passivant: In HSE06's charge +4, +3 and +2 a neighbouring C has moved into the vacant site and left its own, which makes another defect. So a level between such a charge and another joins two different defects. With the passivant: In HSE06 these atoms have left their sites in the clean stack, by up to 3.3 Å: in charge +4, O277; in charge +3 and +2, O222. The energies and levels of such a charge include that rearrangement.", "HSE06": 0.61, "HISS": 0.77, "TASK": -0.06, "r²SCAN": 0.09}, {"member": "3 H", "note": "In HSE06 these two charges are never the lowest together. In HSE06's charge +5 the passivant has left the defect's own atoms, and bonds to C181, O190 and O235. In HSE06's charge +4 the passivant has left the defect's own atoms, and bonds to C181, O190 and O235. In HSE06's charge +3 the passivant has left the defect's own atoms, and bonds to C181, O190 and O235. Bare: In HSE06's charge +2, +1 and 0 a neighbouring C has moved into the vacant site and left its own, which makes another defect. So a level between such a charge and another joins two different defects. Bare: In HSE06 these atoms have left their sites in the clean stack, by up to 3.3 Å: in charge +2, O277; in charge +1 and 0, O222; in charge −1, Si173. The energies and levels of such a charge include that rearrangement. Bare: In HSE06's charge −1 the defect's rebonding has left C155 short of a bond, about 5 Å away and 1.4 Å into the 4H-SiC from interface 1, the Si face, (0001), of 4H-SiC under SiO₂. In charge −1 an unpaired electron is centred there. In HSE06's charge −1 the defect's rebonding has left C158 short of a bond, about 4 Å away and 1.5 Å into the 4H-SiC from interface 1, the Si face, (0001), of 4H-SiC under SiO₂. In charge −1 an unpaired electron is centred there. A carrier on such an atom counts as staying at the defect, but the place given and the model of the images don't follow it there. With the passivant: In HSE06's charge +5, +4 and +3 a neighbouring C has moved into the vacant site and left its own, which makes another defect. So a level between such a charge and another joins two different defects. With the passivant: In HSE06 these atoms have left their sites in the clean stack, by up to 3.3 Å: in charge +5, +4 and +3, O222 and O229. The energies and levels of such a charge include that rearrangement. With the passivant: In HSE06's charge +5, +4 and +3 the defect's rebonding has left Si175 short of a bond, about 4 Å away and 1.2 Å into the 4H-SiC from interface 1, the Si face, (0001), of 4H-SiC under SiO₂. A carrier on such an atom counts as staying at the defect, but the place given and the model of the images don't follow it there. ", "HSE06": 1.15, "HISS": 1.53, "TASK": 0.85, "r²SCAN": 0.81}, {"member": "4 H", "note": "In HSE06 these two charges are never the lowest together. Bare: In HSE06's charge +2, +1 and 0 a neighbouring C has moved into the vacant site and left its own, which makes another defect. So a level between such a charge and another joins two different defects. Bare: In HSE06 these atoms have left their sites in the clean stack, by up to 3.3 Å: in charge +2, O277; in charge +1 and 0, O222; in charge −1, Si173. The energies and levels of such a charge include that rearrangement. Bare: In HSE06's charge −1 the defect's rebonding has left C155 short of a bond, about 5 Å away and 1.4 Å into the 4H-SiC from interface 1, the Si face, (0001), of 4H-SiC under SiO₂. In charge −1 an unpaired electron is centred there. In HSE06's charge −1 the defect's rebonding has left C158 short of a bond, about 4 Å away and 1.5 Å into the 4H-SiC from interface 1, the Si face, (0001), of 4H-SiC under SiO₂. In charge −1 an unpaired electron is centred there. A carrier on such an atom counts as staying at the defect, but the place given and the model of the images don't follow it there. With the passivant: In HSE06's charge +4 and +3 a neighbouring C has moved into the vacant site and left its own, which makes another defect. So a level between such a charge and another joins two different defects. With the passivant: In HSE06 these atoms have left their sites in the clean stack, by up to 2.9 Å: in charge +4 and +3, O277. The energies and levels of such a charge include that rearrangement.", "HSE06": 0.03, "HISS": 0.13, "TASK": -0.26, "r²SCAN": -0.35}], "agreement": {"margin": 0.05, "HISS against HSE06": {"on_each_member's_sign": {"agree": 2, "disagree": 0, "too_close_to_tell": 1}, "on_each_pair's_order": {"agree": 3, "disagree": 0}, "mean_difference": 0.213, "mean_absolute_difference_as_percent_of_the_mean_size": 35.8, "mean_absolute_difference_in_changes_between_members_as_percent_of_their_mean_size": 25.0}, "TASK against HSE06": {"on_each_member's_sign": {"agree": 1, "disagree": 1, "too_close_to_tell": 1}, "on_each_pair's_order": {"agree": 3, "disagree": 0}, "mean_difference": -0.42, "mean_absolute_difference_as_percent_of_the_mean_size": 70.4, "mean_absolute_difference_in_changes_between_members_as_percent_of_their_mean_size": 33.9}, "r²SCAN against HSE06": {"on_each_member's_sign": {"agree": 2, "disagree": 0, "too_close_to_tell": 1}, "on_each_pair's_order": {"agree": 3, "disagree": 0}, "mean_difference": -0.413, "mean_absolute_difference_as_percent_of_the_mean_size": 69.3, "mean_absolute_difference_in_changes_between_members_as_percent_of_their_mean_size": 16.1}}}, {"quantity": "the level +4/0 with the passivant, in eV over the valence edge of 4H-SiC", "methods_and_checks": ["Plane-wave PAW DFT, with waves that fade out about a cutoff of 510 eV and end at 561, the one k-point (¼, ¼, ¼) and 0.01 eV of Gaussian smearing. The meta-GGA r²SCAN and the screened hybrid HSE06 each relaxed all the atoms, at a fixed lattice. The learned potential PET-MAD proposed the forms. Each defect is in its lowest held charge, and a group such as OH is whole unless a note says otherwise. A layer's band edges are calculated apart, in the same functional on a k-mesh, and lined up by the potential at its inner atoms. They are the bulk material's, and lack a thin layer's confinement, though a monolayer's are those of the lone sheet. A crystal's have r²SCAN's shift from spin–orbit coupling, which nothing else has, and a glass's lie in the tails of its bands. Against 10 measured activation energies of H₂'s reaction with dangling bonds and of the H's loss, with zero-point terms, HSE06 was 0.35 eV off on average (16% of their size). That missed our marks, but beat predicting no change between like cases. The others' mean misses were: HISS 0.36 eV (17%), r²SCAN 0.39 eV (18%). At the Si and Ge of a channel, its barriers counted from H₂ in the gas were on average 0.33 eV too low (21%), and its energies to free an H atom 0.48 eV too high (18%). Some of the measured barriers count from H₂ dissolved in the oxide, which could move that first error by 0.1 eV (6%) either way. Those are all in Si, SiGe, SiC or SiO₂, and no other material's, passivant's or step's energy was checked. r²SCAN's anharmonic X–H stretches were on average 2.6% from 12 measured ones, some of them on free surfaces. That failed our check, as it did no better between like cases than predicting no change. Against 10 measured levels of dangling bonds at Si and SiC under SiO₂, HSE06 was 0.58 eV off on average (28% of the gap). That failed our check, as it did no better between like cases than predicting no change. On Si its +1/0 levels were on average 0.31 eV too low (28%), and its 0/−1 levels 0.13 eV too high (12%). On SiC those of a C adatom over a second-layer C, which may not be the measured centre, were 2.01 eV too high (62%). On the hollow site, which was tried afterwards, its +1/0 level was 0.43 eV too low (13%), and its 0/−1 level 0.92 eV too high (28%). Against 46 measured levels of main-group defects in bulk crystals, placed in the middle of such stacks' channels, HSE06 gave a value for 43, and was 0.13 eV off on average (7% of the gap). That missed our marks, but beat predicting no change between like cases. Against 24 measured levels of transition metals placed likewise, HSE06 was 0.18 eV off on average (13% of the gap). That passed our check. Against 9 measured levels in insulators, which are less surely assigned, HSE06 gave a value for 7, and was 0.54 eV off on average (8% of the insulator's calculated gap), mostly too low. That missed our marks, but beat predicting no change between like cases. Against 36 measured valence offsets at insulators, HSE06 was 0.73 eV off on average (36% of their size), mostly too low. That missed our marks, but beat predicting no change between like cases. HSE06's isotropic hyperfine couplings were a median of 22% from 9 measured ones. That missed our marks, but beat predicting no change between like cases. For SiO₂ on the polar faces of 4H-SiC, the HSE06 barrier for holes from 4H-SiC into amorphous SiO₂, at its (0001) face, is 0.64 eV (23%) under the median of 4 laboratories' measurements, which span 1.1 eV. For SiO₂ on the polar faces of 4H-SiC, the HSE06 barrier for electrons from the valence edge of 4H-SiC into amorphous SiO₂, at its (0001) face, is 0.72 eV (12%) under one laboratory's measurement."], "members": [{"member": "2 H", "note": "In HSE06's charge +4 the passivant has left the defect's own atoms, and bonds to O190 and O235. In HSE06's charge +3 the passivant has left the defect's own atoms, and bonds to O190 and O277. In HSE06's charge +2 the passivant has left the defect's own atoms, and bonds to O190 and O277. Bare: In HSE06's charge +2, +1 and 0 a neighbouring C has moved into the vacant site and left its own, which makes another defect. So a level between such a charge and another joins two different defects. Bare: In HSE06 these atoms have left their sites in the clean stack, by up to 3.3 Å: in charge +2, O277; in charge +1 and 0, O222; in charge −1, Si173. The energies and levels of such a charge include that rearrangement. Bare: In HSE06's charge −1 the defect's rebonding has left C155 short of a bond, about 5 Å away and 1.4 Å into the 4H-SiC from interface 1, the Si face, (0001), of 4H-SiC under SiO₂. In charge −1 an unpaired electron is centred there. In HSE06's charge −1 the defect's rebonding has left C158 short of a bond, about 4 Å away and 1.5 Å into the 4H-SiC from interface 1, the Si face, (0001), of 4H-SiC under SiO₂. In charge −1 an unpaired electron is centred there. A carrier on such an atom counts as staying at the defect, but the place given and the model of the images don't follow it there. With the passivant: In HSE06's charge +4, +3 and +2 a neighbouring C has moved into the vacant site and left its own, which makes another defect. So a level between such a charge and another joins two different defects. With the passivant: In HSE06 these atoms have left their sites in the clean stack, by up to 3.3 Å: in charge +4, O277; in charge +3 and +2, O222. The energies and levels of such a charge include that rearrangement.", "HSE06": 0.19, "HISS": 0.34, "TASK": -0.61, "r²SCAN": -0.33}, {"member": "4 H", "note": "Bare: In HSE06's charge +2, +1 and 0 a neighbouring C has moved into the vacant site and left its own, which makes another defect. So a level between such a charge and another joins two different defects. Bare: In HSE06 these atoms have left their sites in the clean stack, by up to 3.3 Å: in charge +2, O277; in charge +1 and 0, O222; in charge −1, Si173. The energies and levels of such a charge include that rearrangement. Bare: In HSE06's charge −1 the defect's rebonding has left C155 short of a bond, about 5 Å away and 1.4 Å into the 4H-SiC from interface 1, the Si face, (0001), of 4H-SiC under SiO₂. In charge −1 an unpaired electron is centred there. In HSE06's charge −1 the defect's rebonding has left C158 short of a bond, about 4 Å away and 1.5 Å into the 4H-SiC from interface 1, the Si face, (0001), of 4H-SiC under SiO₂. In charge −1 an unpaired electron is centred there. A carrier on such an atom counts as staying at the defect, but the place given and the model of the images don't follow it there. With the passivant: In HSE06's charge +4 and +3 a neighbouring C has moved into the vacant site and left its own, which makes another defect. So a level between such a charge and another joins two different defects. With the passivant: In HSE06 these atoms have left their sites in the clean stack, by up to 2.9 Å: in charge +4 and +3, O277. The energies and levels of such a charge include that rearrangement.", "HSE06": -0.93, "HISS": -0.79, "TASK": -1.58, "r²SCAN": -1.36}], "agreement": {"margin": 0.05, "HISS against HSE06": {"on_each_member's_sign": {"agree": 2, "disagree": 0}, "on_each_pair's_order": {"agree": 1, "disagree": 0}, "mean_difference": 0.145, "mean_absolute_difference_as_percent_of_the_mean_size": 25.9, "mean_absolute_difference_in_changes_between_members_as_percent_of_their_mean_size": 0.9}, "TASK against HSE06": {"on_each_member's_sign": {"agree": 1, "disagree": 1}, "on_each_pair's_order": {"agree": 1, "disagree": 0}, "mean_difference": -0.725, "mean_absolute_difference_as_percent_of_the_mean_size": 129.5, "mean_absolute_difference_in_changes_between_members_as_percent_of_their_mean_size": 13.4}, "r²SCAN against HSE06": {"on_each_member's_sign": {"agree": 1, "disagree": 1}, "on_each_pair's_order": {"agree": 1, "disagree": 0}, "mean_difference": -0.475, "mean_absolute_difference_as_percent_of_the_mean_size": 84.8, "mean_absolute_difference_in_changes_between_members_as_percent_of_their_mean_size": 8.0}}}]}